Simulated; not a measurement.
{"formula": "Fe5Ga3Si2", "space_group": "Cmcm", "property": "magnetic ground state among collinear orders", "method": {"name": "r²SCAN", "program": "dft", "known_error": "On metals of V to Ni other than oxides and halides in our tests, it told rightly whether a magnet has a net moment or is an antiferromagnet in 82 of 96, made strong magnets' net moments 14% too large on average, and gave moments to 13 of 22 that have no magnetic order. Its competing phases and elements may have used any of our builds. Put on one zero, their energies agreed within 0.13 meV per atom in nine of ten, but about one magnetic run in fifty ended in another state."}, "notes": ["The moments are spins alone, and a site's is that within a sphere whose radius is about 0.4 of its atom's shortest bond.", "A label such as Fe1 counts that element's sites, in the structure's order.", "r²SCAN puts the magnetic metals Cr, Fe and Co too low in energy beside many of their compounds, so one that has been made can seem unstable, most of all where that element is among its competing phases.", "Plain r²SCAN's moments in the antiferromagnetic metals that we tested were about right where the measured ones are large, but 1 to 2 μB too high where those are about 2 μB or less. Plain r²SCAN also gives moments, small or large, to many metals that have no magnetic order."], "caution": "Some of these results are doubtful; see the notes after them.", "structure": {"cell": {"a": 3.947, "b": 11.733, "c": 11.377}, "sites": [["Fe", "4c", 0, 0.3409, 0.25], ["Fe", "8f", 0, 0.1536, 0.1419], ["Fe", "8f", 0, 0.4695, 0.6425], ["Ga", "4a", 0, 0, 0], ["Ga", "8f", 0, 0.3299, 0.0232], ["Si", "4c", 0, 0.7215, 0.25], ["Si", "4c", 0, 0.9591, 0.25]], "relaxed_in": "r²SCAN", "starting_structure": "a guess, made by putting other elements into a known structure and scaling its cell"}, "values": {"magnetic_order": "antiferromagnetic", "kind_of_order_is_decided_in_this_method": true, "net_moment_μB_per_formula_unit": 0.0, "site_moments_μB": {"Fe1": [2.27, -2.27], "Fe2": [2.34, -2.34], "Fe3": [2.44, -2.44], "Si1": [0.1, -0.1], "Si2": [0.08, -0.08]}, "list_of_orders": [{"order": "the ground state's order (spins opposed in none of the Fe2–Fe2 pairs at 2.43 Å, none of the Fe1–Fe2 pairs at 2.53 Å, all of the Fe3–Fe3 pairs at 3.19 Å, all of the Fe1–Fe3 pairs at 4.65 Å and none at 4.68 Å)", "energy_meV_per_magnetic_atom": -17.8}, {"order": "parallel spins", "energy_meV_per_magnetic_atom": 0}, {"order": "spins opposed in half of the Fe2–Fe2 pairs at 2.43 Å, 1/4 of the Fe1–Fe2 pairs at 2.53 Å, half of the Fe3–Fe3 pairs at 3.19 Å, 3/4 of the Fe1–Fe3 pairs at 4.65 Å and 1/4 at 4.68 Å", "energy_meV_per_magnetic_atom": 27}, {"order": "spins opposed in all of the Fe2–Fe2 pairs at 2.43 Å, half of the Fe1–Fe2 pairs at 2.53 Å, none of the Fe3–Fe3 pairs at 3.19 Å, half of the Fe1–Fe3 pairs at 4.65 Å and half at 4.68 Å", "energy_meV_per_magnetic_atom": 65}]}, "ground_state": {"method": "r²SCAN", "program": "dft", "energy_above_hull_meV_per_atom": 54}, "notes_on_the_results": {"notes": ["By their coarse meshes of k-points, the list's energies can be several meV off.", "Spins are parallel out to 2.54 Å, and opposed in all of the Fe3–Fe3 pairs at 3.32 Å and in none of the Fe2–Fe3 pairs at 3.46 Å. The spins form (001) layers 1.2 to 3.2 Å apart, three up and three down.", "This is the lowest state found from 85 collinear starts. The list's distances and energies, per Fe, are from rougher runs with fewer k-points, on the structure relaxed from parallel spins. With the two compared states relaxed and with the full k-points, this state lies 24 meV per Fe below parallel spins. The list leaves out further states, from +32 up."]}}